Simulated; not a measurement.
{"formula": "LaVO4", "space_group": "P4/nbm", "property": "Bader charges", "method": {"name": "r²SCAN, with Bader's analysis of the density", "program": "our DFT code", "known_error": "In our tests on over 100 crystals, our DFT code's and VASP's mean charges of an element differed by 0.01 e in the median, and by about 0.3 e at most, in perchlorates, where our DFT code's match a calculation with all the electrons."}, "notes": ["A Bader charge is not an oxidation state: in a salt it's usually smaller, and in an alloy it also counts how the atoms share the space.", "Our own script averages the atoms' charges, and gives any maximum of the density on a bond between two like atoms of a non-metal or metalloid to those atoms.", "The remaining notes are on the crystal's structure and ground state.", "In our tests on thirteen oxides of pentavalent V, the gap in r²SCAN was from 13% narrower than the measured one to 30% wider, and more often wider."], "caution": "The crystal's structure or ground state is in some doubt; see the notes after the results.", "values": {"mean_charges_e": {"La": 2.27, "V": 2.28, "O": -1.14}, "mean_basin_volumes_Å3": {"La": 18.1, "V": 7.0, "O": 13.8}}, "structure": {"origin_choice": 2, "cell": {"a": 5.789, "c": 4.788}, "sites": [["La", "2a", 0.25, 0.25, 0], ["V", "2d", 0.75, 0.25, 0.5], ["O", "8m", 0.0877, 0.9123, 0.2705]], "relaxed_in": "r²SCAN", "starting_structure": "a guess, made by putting other elements into a known structure and scaling its cell"}, "ground_state": {"method": "r²SCAN", "program": "our DFT code", "energy_above_hull_meV_per_atom": 69, "magnetic_order": "none"}, "notes_on_the_results": {"notes": ["The remaining notes are on the crystal's structure and ground state.", "The crystal's relaxation began in space group P2/c with 12 atoms in the primitive cell, and ended within 0.03 Å of the higher symmetry of space group P4/nbm.", "The crystal lies 69 meV per atom above another structure of this formula, one from the Materials Project in space group I4_1/amd.", "Another structure of this formula, a measured one (COD 2300278) in space group P2_1/c, lies 59 meV per atom below the crystal."]}, "run_times": {"this_property": ["Our DFT code, r²SCAN single point with Bader charges (12 atoms, 240 k-points): 23 s on 4 vCPUs (AMD EPYC)."]}}